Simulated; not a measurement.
{"formula": "AgVP2S6", "space_group": "P2/c", "property": "shifts of the vibrations at Γ with pressure", "method": {"name": "harmonic modes at Γ, from force constants by displacements in r²SCAN+rVV10, in cells with 2% less and more volume, with the shape and atoms relaxed, in the same magnetic order", "program": "The DFT code, with our own scripts for the modes and their slopes", "known_error": "We haven't tested a magnet's slopes against measurement, but in 14 insulators without moments, half of 62 measured slopes, all under 10 cm⁻¹ per GPa, were met within 0.4."}, "notes": ["A Grüneisen parameter is −d ln ν/d ln V, and a slope is that times the frequency over the bulk modulus, both at zero pressure and 0 K.", "Under 50 cm⁻¹ neither a Grüneisen parameter nor a slope counts as a value, since a small error in the forces can change them much.", "In our tests, two codes' Grüneisen parameters differed by up to 0.15 for lines above 170 cm⁻¹, and mostly by up to 0.4 for those from 90 to 150, and none under 90 was compared. For a line near 90 cm⁻¹ that pressure softens fast, they were −5.9 and −4.4.", "Polar modes are taken at their transverse frequencies.", "The cell's angles change too, so the axes' changes needn't add up to the volume's.", "The remaining notes are on the crystal's structure and ground state.", "Without a U, the gap in r²SCAN+rVV10 of a compound with moments on an open d shell can be several times too narrow.", "r²SCAN+rVV10 can choose the wrong magnetic order, or give one to a crystal that really has none."], "caution": "Some of these results are doubtful; see the notes after them.", "values": {"highest_mode_slope_cm-1_per_GPa": 2.2, "highest_mode_gruneisen_parameter": 0.09, "least_gruneisen_parameter_of_modes_from_50_cm-1": -0.08, "modes": [{"frequency_cm-1": 20, "symmetry": "Bg", "allowed_in": "Raman", "gruneisen_parameter": null, "slope_cm-1_per_GPa": null, "kinetic_energy_and_motion": "Ag 66%, S 26%"}, {"frequency_cm-1": 33, "symmetry": "Bu", "allowed_in": "infrared", "gruneisen_parameter": null, "slope_cm-1_per_GPa": null, "kinetic_energy_and_motion": "Ag 73%, S 16%"}, {"frequency_cm-1": 34, "symmetry": "Bg", "allowed_in": "Raman", "gruneisen_parameter": null, "slope_cm-1_per_GPa": null, "kinetic_energy_and_motion": "Ag 88%"}, {"frequency_cm-1": 44, "symmetry": "Bu", "allowed_in": "infrared", "gruneisen_parameter": null, "slope_cm-1_per_GPa": null, "kinetic_energy_and_motion": "Ag 59%, S 23%"}, {"frequency_cm-1": 49, "symmetry": "Ag", "allowed_in": "Raman", "gruneisen_parameter": null, "slope_cm-1_per_GPa": null, "kinetic_energy_and_motion": "Ag 92%"}, {"frequency_cm-1": 71, "symmetry": "Au", "allowed_in": "infrared", "gruneisen_parameter": 1.2, "slope_cm-1_per_GPa": 3.4, "kinetic_energy_and_motion": "Ag 70%, S 18%"}, {"frequency_cm-1": 72, "symmetry": "Bg", "allowed_in": "Raman", "gruneisen_parameter": 1.6, "slope_cm-1_per_GPa": 4.6, "kinetic_energy_and_motion": "S 47%, Ag 30%, P 18%"}, {"frequency_cm-1": 95, "symmetry": "Bg", "allowed_in": "Raman", "gruneisen_parameter": 0.6, "slope_cm-1_per_GPa": 2.2, "kinetic_energy_and_motion": "S 56%, P 22%, V 16%; shifts PS₃ groups"}, {"frequency_cm-1": 107, "symmetry": "Ag", "allowed_in": "Raman", "gruneisen_parameter": 0.9, "slope_cm-1_per_GPa": 3.6, "kinetic_energy_and_motion": "S 75%"}, {"frequency_cm-1": 112, "symmetry": "Au", "allowed_in": "infrared", "gruneisen_parameter": 0.6, "slope_cm-1_per_GPa": 2.5, "kinetic_energy_and_motion": "S 78%, V 15%"}, {"frequency_cm-1": 119, "symmetry": "Bu", "allowed_in": "infrared", "gruneisen_parameter": 0.8, "slope_cm-1_per_GPa": 3.6, "kinetic_energy_and_motion": "S 90%; turns PS₃ groups"}, {"frequency_cm-1": 124, "symmetry": "Bg", "allowed_in": "Raman", "gruneisen_parameter": 0.8, "slope_cm-1_per_GPa": 4.0, "kinetic_energy_and_motion": "S 51%, V 45%"}, {"frequency_cm-1": 132, "symmetry": "Bu", "allowed_in": "infrared", "gruneisen_parameter": 1.2, "slope_cm-1_per_GPa": 6.0, "kinetic_energy_and_motion": "S 61%, P 16%"}, {"frequency_cm-1": 144, "symmetry": "Au", "allowed_in": "infrared", "gruneisen_parameter": 1.0, "slope_cm-1_per_GPa": 5.7, "kinetic_energy_and_motion": "S 87%"}, {"frequency_cm-1": 146, "symmetry": "Ag", "allowed_in": "Raman", "gruneisen_parameter": 1.5, "slope_cm-1_per_GPa": 8.3, "kinetic_energy_and_motion": "S 78%, V 16%"}, {"frequency_cm-1": 152, "symmetry": "Bu", "allowed_in": "infrared", "gruneisen_parameter": 0.6, "slope_cm-1_per_GPa": 3.6, "kinetic_energy_and_motion": "S 92%; turns PS₃ groups"}, {"frequency_cm-1": 154, "symmetry": "Bg", "allowed_in": "Raman", "gruneisen_parameter": 1.1, "slope_cm-1_per_GPa": 6.5, "kinetic_energy_and_motion": "S 82%; turns PS₃ groups"}, {"frequency_cm-1": 156, "symmetry": "Ag", "allowed_in": "Raman", "gruneisen_parameter": 0.5, "slope_cm-1_per_GPa": 3.1, "kinetic_energy_and_motion": "S 50%, V 46%"}, {"frequency_cm-1": 163, "symmetry": "Ag", "allowed_in": "Raman", "gruneisen_parameter": 0.4, "slope_cm-1_per_GPa": 2.8, "kinetic_energy_and_motion": "S 68%, P 29%; shifts PS₃ groups"}, {"frequency_cm-1": 163, "symmetry": "Bg", "allowed_in": "Raman", "gruneisen_parameter": 0.8, "slope_cm-1_per_GPa": 5.4, "kinetic_energy_and_motion": "S 81%, P 15%"}, {"frequency_cm-1": 178, "symmetry": "Bg", "allowed_in": "Raman", "gruneisen_parameter": 0.31, "slope_cm-1_per_GPa": 2.2, "kinetic_energy_and_motion": "S 61%, V 35%"}, {"frequency_cm-1": 193, "symmetry": "Au", "allowed_in": "infrared", "gruneisen_parameter": 1.19, "slope_cm-1_per_GPa": 9.0, "kinetic_energy_and_motion": "S 91%; turns PS₃ groups"}, {"frequency_cm-1": 197, "symmetry": "Au", "allowed_in": "infrared", "gruneisen_parameter": 0.02, "slope_cm-1_per_GPa": 0.1, "kinetic_energy_and_motion": "S 75%, V 15%"}, {"frequency_cm-1": 202, "symmetry": "Bg", "allowed_in": "Raman", "gruneisen_parameter": 0.17, "slope_cm-1_per_GPa": 1.3, "kinetic_energy_and_motion": "S 62%, P 19%, V 19%"}, {"frequency_cm-1": 204, "symmetry": "Ag", "allowed_in": "Raman", "gruneisen_parameter": 0.98, "slope_cm-1_per_GPa": 7.7, "kinetic_energy_and_motion": "S 95%; turns PS₃ groups"}, {"frequency_cm-1": 210, "symmetry": "Bu", "allowed_in": "infrared", "gruneisen_parameter": 0.12, "slope_cm-1_per_GPa": 1.0, "kinetic_energy_and_motion": "S 67%, V 18%, P 16%"}, {"frequency_cm-1": 213, "symmetry": "Bu", "allowed_in": "infrared", "gruneisen_parameter": 0.37, "slope_cm-1_per_GPa": 3.0, "kinetic_energy_and_motion": "S 45%, P 34%, V 19%"}, {"frequency_cm-1": 216, "symmetry": "Ag", "allowed_in": "Raman", "gruneisen_parameter": 0.27, "slope_cm-1_per_GPa": 2.2, "kinetic_energy_and_motion": "S 76%, P 19%"}, {"frequency_cm-1": 224, "symmetry": "Bg", "allowed_in": "Raman", "gruneisen_parameter": -0.03, "slope_cm-1_per_GPa": -0.3, "kinetic_energy_and_motion": "S 53%, P 27%, V 20%"}, {"frequency_cm-1": 230, "symmetry": "Bu", "allowed_in": "infrared", "gruneisen_parameter": -0.08, "slope_cm-1_per_GPa": -0.7, "kinetic_energy_and_motion": "S 57%, P 27%, V 15%"}, {"frequency_cm-1": 231, "symmetry": "Au", "allowed_in": "infrared", "gruneisen_parameter": 0.12, "slope_cm-1_per_GPa": 1.1, "kinetic_energy_and_motion": "S 74%, P 23%"}, {"frequency_cm-1": 253, "symmetry": "Ag", "allowed_in": "Raman", "gruneisen_parameter": 0.71, "slope_cm-1_per_GPa": 7.0, "kinetic_energy_and_motion": "S 95%"}, {"frequency_cm-1": 255, "symmetry": "Au", "allowed_in": "infrared", "gruneisen_parameter": 0.43, "slope_cm-1_per_GPa": 4.2, "kinetic_energy_and_motion": "S 83%; bends PS₃ groups"}, {"frequency_cm-1": 261, "symmetry": "Bu", "allowed_in": "infrared", "gruneisen_parameter": 0.28, "slope_cm-1_per_GPa": 2.8, "kinetic_energy_and_motion": "S 90%; bends PS₃ groups"}, {"frequency_cm-1": 276, "symmetry": "Ag", "allowed_in": "Raman", "gruneisen_parameter": 0.49, "slope_cm-1_per_GPa": 5.3, "kinetic_energy_and_motion": "S 87%"}, {"frequency_cm-1": 283, "symmetry": "Au", "allowed_in": "infrared", "gruneisen_parameter": 0.53, "slope_cm-1_per_GPa": 5.8, "kinetic_energy_and_motion": "S 84%"}, {"frequency_cm-1": 284, "symmetry": "Bg", "allowed_in": "Raman", "gruneisen_parameter": 0.21, "slope_cm-1_per_GPa": 2.3, "kinetic_energy_and_motion": "S 82%; bends PS₃ groups"}, {"frequency_cm-1": 294, "symmetry": "Ag", "allowed_in": "Raman", "gruneisen_parameter": 0.28, "slope_cm-1_per_GPa": 3.2, "kinetic_energy_and_motion": "S 87%; bends PS₃ groups"}, {"frequency_cm-1": 295, "symmetry": "Bg", "allowed_in": "Raman", "gruneisen_parameter": 0.2, "slope_cm-1_per_GPa": 2.3, "kinetic_energy_and_motion": "S 66%, V 23%"}, {"frequency_cm-1": 305, "symmetry": "Au", "allowed_in": "infrared", "gruneisen_parameter": 0.3, "slope_cm-1_per_GPa": 3.5, "kinetic_energy_and_motion": "S 82%; bends PS₃ groups"}, {"frequency_cm-1": 308, "symmetry": "Bg", "allowed_in": "Raman", "gruneisen_parameter": 0.41, "slope_cm-1_per_GPa": 4.9, "kinetic_energy_and_motion": "S 71%, V 27%"}, {"frequency_cm-1": 309, "symmetry": "Bu", "allowed_in": "infrared", "gruneisen_parameter": 0.19, "slope_cm-1_per_GPa": 2.3, "kinetic_energy_and_motion": "S 62%, V 33%"}, {"frequency_cm-1": 326, "symmetry": "Bu", "allowed_in": "infrared", "gruneisen_parameter": 0.2, "slope_cm-1_per_GPa": 2.5, "kinetic_energy_and_motion": "S 52%, V 45%"}, {"frequency_cm-1": 368, "symmetry": "Au", "allowed_in": "infrared", "gruneisen_parameter": 0.2, "slope_cm-1_per_GPa": 2.8, "kinetic_energy_and_motion": "S 82%, P 17%"}, {"frequency_cm-1": 374, "symmetry": "Ag", "allowed_in": "Raman", "gruneisen_parameter": 0.22, "slope_cm-1_per_GPa": 3.2, "kinetic_energy_and_motion": "S 82%, P 18%"}, {"frequency_cm-1": 421, "symmetry": "Bu", "allowed_in": "infrared", "gruneisen_parameter": 0.15, "slope_cm-1_per_GPa": 2.5, "kinetic_energy_and_motion": "S 69%, P 30%; stretches P–S"}, {"frequency_cm-1": 426, "symmetry": "Bg", "allowed_in": "Raman", "gruneisen_parameter": 0.17, "slope_cm-1_per_GPa": 2.8, "kinetic_energy_and_motion": "S 71%, P 29%; stretches P–S"}, {"frequency_cm-1": 508, "symmetry": "Ag", "allowed_in": "Raman", "gruneisen_parameter": 0.1, "slope_cm-1_per_GPa": 1.9, "kinetic_energy_and_motion": "P 64%, S 34%; stretches P–S antisymmetrically"}, {"frequency_cm-1": 511, "symmetry": "Au", "allowed_in": "infrared", "gruneisen_parameter": 0.11, "slope_cm-1_per_GPa": 2.3, "kinetic_energy_and_motion": "P 68%, S 31%; stretches P–S antisymmetrically"}, {"frequency_cm-1": 518, "symmetry": "Bu", "allowed_in": "infrared", "gruneisen_parameter": 0.24, "slope_cm-1_per_GPa": 4.8, "kinetic_energy_and_motion": "P 57%, S 43%; stretches P–S antisymmetrically"}, {"frequency_cm-1": 525, "symmetry": "Bg", "allowed_in": "Raman", "gruneisen_parameter": 0.23, "slope_cm-1_per_GPa": 4.6, "kinetic_energy_and_motion": "P 58%, S 40%; stretches P–S antisymmetrically"}, {"frequency_cm-1": 545, "symmetry": "Ag", "allowed_in": "Raman", "gruneisen_parameter": 0.19, "slope_cm-1_per_GPa": 4.1, "kinetic_energy_and_motion": "P 73%, S 27%; stretches P–S"}, {"frequency_cm-1": 549, "symmetry": "Au", "allowed_in": "infrared", "gruneisen_parameter": 0.13, "slope_cm-1_per_GPa": 2.8, "kinetic_energy_and_motion": "P 69%, S 30%; stretches P–S antisymmetrically"}, {"frequency_cm-1": 618, "symmetry": "Bg", "allowed_in": "Raman", "gruneisen_parameter": 0.16, "slope_cm-1_per_GPa": 3.8, "kinetic_energy_and_motion": "P 60%, S 40%; stretches P–S antisymmetrically"}, {"frequency_cm-1": 621, "symmetry": "Bu", "allowed_in": "infrared", "gruneisen_parameter": 0.13, "slope_cm-1_per_GPa": 3.1, "kinetic_energy_and_motion": "P 59%, S 41%; stretches P–S antisymmetrically"}, {"frequency_cm-1": 633, "symmetry": "Au", "allowed_in": "infrared", "gruneisen_parameter": 0.12, "slope_cm-1_per_GPa": 2.9, "kinetic_energy_and_motion": "P 62%, S 38%; stretches P–S antisymmetrically"}, {"frequency_cm-1": 653, "symmetry": "Ag", "allowed_in": "Raman", "gruneisen_parameter": 0.09, "slope_cm-1_per_GPa": 2.2, "kinetic_energy_and_motion": "P 61%, S 39%; stretches P–S antisymmetrically"}], "bulk_modulus_GPa": 26, "percent_change_of_axes_for_1_percent_of_volume": {"a": 0.69, "b": 0.1, "c": 0.18}}, "structure": {"cell": {"a": 6.768, "b": 10.647, "c": 5.929, "beta": 106.64}, "sites": [["Ag", "2e", 0, 0.0642, 0.25], ["V", "2e", 0, 0.4183, 0.25], ["P", "4g", 0.1705, 0.2529, 0.8004], ["S", "4g", 0.2284, 0.421, 0.9911], ["S", "4g", 0.2402, 0.2694, 0.4883], ["S", "4g", 0.2826, 0.1023, 0.9852]], "relaxed_in": "r²SCAN+rVV10", "starting_structure": "a measured one from the Crystallography Open Database"}, "ground_state": {"method": "r²SCAN+rVV10", "program": "dft", "energy_above_hull_meV_per_atom": 0, "magnetic_order": "antiferromagnetic"}, "notes_on_the_results": {"notes": ["Those differ slightly, which adds to the error of any difference between the runs, and can by itself fail a check.", "A separate calculation of its harmonic spectrum, by frozen waves, found no imaginary mode at its own wavevectors.", "The remaining notes are on the crystal's structure and ground state.", "Against the structure on which the magnetic orders were first compared, the lowest one's relaxation strains the crystal by up to 1.6% and shifts atoms by up to 0.13 Å."]}, "run_times": {"this_property": ["r²SCAN+rVV10 relaxation in a fixed cell, 9 runs (20 atoms, 100 k-points, spin-polarised): from 49 s (2 steps) to 2.3 min (7 steps) on 16 vCPUs (AMD EPYC), summing to 14 min.", "r²SCAN+rVV10 finite-difference Γ-point phonons with their ground state (20 atoms, 100 k-points, spin-polarised): 29 min on 16 vCPUs (AMD EPYC).", "r²SCAN+rVV10 finite-difference Γ-point phonons with their ground state, 3 runs (20 atoms, 400 k-points, spin-polarised): 3.0 to 3.6 h each on 16 vCPUs (AMD EPYC), summing to 10 h.", "Together these used 173 vCPU-hours."]}}